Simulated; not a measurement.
{"formula": "PdPb2", "space_group": "I4/mcm", "property": "relaxed structure and ground state", "method": {"name": "r²SCAN+D3", "program": "dft", "in_general": "The crystal is relaxed with density functional theory in a plane-wave PAW code, using r²SCAN+D3, with spin. That is r²SCAN, a meta-GGA functional, with the D3(BJ) correction for dispersion forces. DFT starts from a learned potential's guess (PET-MAD or PET-OMat) where that lies near the starting structure, and from the starting structure too where the guess goes far. A few collinear magnetic orders are tried wherever a moment survives, and the relaxation keeps the starting symmetry unless such an order lowers it. All this is at 0 K, for perfectly ordered crystals, without zero-point energy, spin–orbit coupling or a Hubbard U. D3 adds an attraction between pairs of atoms, whose strength goes by their elements and their numbers of neighbours. It is used with Becke–Johnson damping and without its three-body term. D4 has one, but its pair terms differ too, since they depend on charges and have other fitted numbers. In the binding between layers, chains or molecules, that difference outweighed the triples in about half of 38 crystals that we compared. For some elements the pairs' strength can change abruptly with the number of neighbours, which put steps of up to 75 meV per atom in the energies of their measured crystals as we scaled the cells. Such steps turned up with Cr, Mn, Fe, Co, Ni, Ge, Mo, Tc, Ru, Pd, In, Sn, W, Re, Tl and Pb, though seldom with some of them."}, "notes": ["The dispersion term of r²SCAN+D3 can change abruptly with an atom's number of neighbours. As we scaled measured crystals' cells, this put steps of up to 2 meV per atom in the energies of some with Pd, and of up to 6 meV per atom in the energies of some with Pb. We didn't check this crystal or its elements' references for such a step. One could make its cell and energy wrong."], "structure": {"cell": {"a": 6.882, "c": 5.859}, "sites": [["Pd", "4a", 0, 0, 0.25], ["Pb", "8h", 0.1631, 0.6631, 0]], "relaxed_in": "r²SCAN+D3", "starting_structure": "a measured one from the Crystallography Open Database", "before_relaxation": {"space_group": "I4/mcm", "cell": {"a": 6.865, "c": 5.844}, "sites": [["Pd", "4a", 0, 0, 0.25], ["Pb", "8h", 0.1636, 0.6636, 0]]}}, "values": {"volume_Å3_per_atom": 23.12, "density_g_per_cm3": 12.47, "formation_energy_eV_per_atom": -0.22, "band_gap_eV": 0.0, "magnetic_order": "none"}, "measured": ["Measured at an unlisted temperature: a = 6.865 Å and c = 5.844 Å (Havinga et al., Journal of the Less-Common Metals 27, 169, 1972; COD 1524520). The relaxed volume is 0.8% larger. In the measured cell, the relaxed fractional coordinates put every atom within 0.01 Å of its measured place."], "notes_on_the_results": {"notes": ["Relaxed PdPb₂: space group I4/mcm, 6 atoms in the primitive cell, 23.12 Å³ per atom, 12.47 g/cm³", "Neighbours: Pd has 2 Pd at 2.93 Å and 8 Pb at 2.96 Å. Pb has 4 Pd at 2.96 Å and 11 Pb at 3.17 to 3.69 Å.", "Formation energy: −0.220 eV per atom, from fcc Pd (space group Fm-3m, ferromagnetic in r²SCAN+D3, unlike the real metal; the moments lower it by about 10 meV per atom) and fcc Pb (space group Fm-3m).", "Magnetism: no moments. No lower state came from starting with parallel or opposed spins.", "Band gap (r²SCAN+D3): none, so it is a metal. The density of states at the Fermi level, averaged over about 0.1 eV, is 0.48 per eV per atom."]}, "run_times": {"this_calculation": ["r²SCAN+D3 single point, 10 runs: from 4 s (6 atoms, 6×6×6 k-mesh, light settings) to 28 s (6 atoms, 9×9×9 k-mesh) on 4 vCPUs, summing to 1.9 min.", "r²SCAN+D3 single point (12 atoms, 108 k-points, spin-polarised, light settings): 12 s on 16 vCPUs (AMD EPYC).", "r²SCAN+D3 relaxation (6 atoms, 256 k-points, 5 steps): 24 s on 4 vCPUs (Intel Xeon).", "r²SCAN+D3 single point with band energies (6 atoms, 7×7×7 k-mesh, bands at 150 k-points): 29 s on 4 vCPUs (Intel Xeon).", "s-dftd3, D3 dispersion energies at several volumes (6 atoms): 1 s on 4 vCPUs (Intel Xeon).", "Together these used 15 vCPU-minutes."]}}